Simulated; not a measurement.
{"formula": "Sc6PtGa2", "space_group": "Immm", "property": "orbital make-up of the electronic states", "method": {"name": "r²SCAN, with Löwdin's projections of the states", "program": "our DFT code", "known_error": "In our tests on 61 crystals, our DFT code and VASP agreed within 0.05 eV on a centre and 1 point on a share nine times in ten, but another choice of orbitals often changes a share by 10 to 60% of itself, and typically moves a centre by 0.1 eV, or by 0.3 for an early metal's d and 0.7 for a metal's p."}, "notes": ["Our DFT code projects the states on free atoms' orbitals, made orthogonal by Löwdin's method, and our own script averages over energy, so counts and shares are approximate.", "A shell's centre is the mean energy of the middle 80% of its filled states, over all its element's atoms, and its marks are the means around their 10% and 90% points. Its count includes its share of the bonds, so a formally empty shell has one too.", "Energies are from the Fermi level, and states are counted down to −12 eV, or −17 for Sc 3d, Ga 4s and Ga 4p. A shell may have gaps between its marks, so its centre is a mean and needn't be a level. Weight in a distant band can pull a mark far out, and the centre too.", "Densities of states are of both spins, and are converged to about 5%, except beside narrow peaks and in dips. Those at the Fermi level are averaged over about 0.1 eV, so beside a steep edge they take in its tail.", "The rest of the states lies in shells that aren't named, such as most elements' outer s, or in no orbital, as between the atoms. Most metals' empty p shells aren't projected on, so their neighbours' counts and shares take in part of that weight.", "The d shell of Sc is wide enough to take in part of the neighbours' states, so its weight in the filled states and at the Fermi level can be too high.", "These states are calculated without spin–orbit coupling, which would split Pt 5d."], "caution": "The crystal's structure or ground state is in some doubt; see the notes after the results.", "structure": {"cell": {"a": 8.789, "b": 9.018, "c": 9.381}, "sites": [["Sc", "8l", 0, 0.2882, 0.3279], ["Sc", "8m", 0.1901, 0, 0.2583], ["Sc", "8n", 0.1781, 0.267, 0], ["Pt", "2a", 0, 0, 0], ["Pt", "2c", 0.5, 0.5, 0], ["Ga", "4e", 0.3447, 0, 0], ["Ga", "4j", 0.5, 0, 0.3707]], "relaxed_in": "r²SCAN", "starting_structure": "a calculated one from the Alexandria database"}, "values": {"filled_shells": {"Sc 3d": {"electrons_per_atom": 1.8, "centre_eV": -1.2, "lower_mark_eV": -4.0, "upper_mark_eV": -0.2}, "Pt 5d": {"electrons_per_atom": 8.9, "centre_eV": -3.55, "lower_mark_eV": -3.9, "upper_mark_eV": -2.8}, "Ga 4s": {"electrons_per_atom": 1.2, "centre_eV": -6.33, "lower_mark_eV": -8.1, "upper_mark_eV": -2.7}, "Ga 4p": {"electrons_per_atom": 2.8, "centre_eV": -1.92, "lower_mark_eV": -5.0, "upper_mark_eV": -0.3}}, "states_at_the_fermi_level_per_eV_per_atom": 0.59, "mean_states_per_eV_per_atom_in_ranges_from_the_fermi_level": {"−1.5 to 0 eV": 0.91, "−0.3 to 0 eV": 1.07, "0 to 0.3 eV": 0.31, "0 to 1.5 eV": 0.97}, "shares_at_the_fermi_level_percent": {"Sc 3d": 64, "Ga 4p": 23, "Pt 5d": 1, "Ga 4s": 1, "the rest": 11}, "states_at_the_fermi_level_per_eV_per_atom_of_its_element": {"Sc 3d": 0.57, "Pt 5d": 0.058, "Ga 4s": 0.015, "Ga 4p": 0.62}}, "ground_state": {"method": "r²SCAN", "program": "our DFT code", "energy_above_hull_meV_per_atom": 54, "magnetic_order": "ferromagnetic"}, "notes_on_the_results": {"notes": ["Within 1.5 eV of the Fermi level the density of states, per eV and atom and averaged over about 0.1 eV, is highest (1.56) at +0.85 eV. Within 1.5 eV of the Fermi level it is lowest (0.26) at +0.25 eV.", "The remaining notes are on the crystal's structure and ground state.", "DFT often gives a metal weak moments that the real one lacks, so this one's may not be real."]}, "run_times": {"this_property": ["Our DFT code, r²SCAN single point with density of states (18 atoms, 6×6×6 k-mesh, 11×11×11 k-mesh for the density of states, spin-polarised): 1.8 min on 16 vCPUs (AMD EPYC)."]}}